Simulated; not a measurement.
{"formula": "Ba3CaZn3", "space_group": "Cmcm", "property": "Bader charges", "method": {"name": "r²SCAN, with Bader's analysis of the density", "program": "our DFT code", "known_error": "In our tests on over 100 crystals, our DFT code's and VASP's mean charges of an element differed by 0.01 e in the median, and by about 0.3 e at most, in perchlorates, where our DFT code's match a calculation with all the electrons."}, "notes": ["Sites are numbered by element in the order of the structure's list, and are given only where an element's atoms differ by 0.05 e or more.", "A Bader charge is not an oxidation state: in a salt it's usually smaller, and in an alloy it also counts how the atoms share the space.", "Our own script averages the atoms' charges, and gives any maximum of the density on a bond between two like atoms of a non-metal or metalloid to those atoms.", "Electrons between the atoms, as in an electride, count as an atom's unless the density has a maximum there."], "structure": {"cell": {"a": 4.34, "b": 12.414, "c": 19.05}, "sites": [["Ba", "4c", 0, 0.0033, 0.25], ["Ba", "8f", 0, 0.2735, 0.6133], ["Ca", "4a", 0, 0, 0], ["Zn", "4c", 0, 0.2988, 0.25], ["Zn", "8f", 0, 0.4311, 0.1144]], "relaxed_in": "r²SCAN", "starting_structure": "a calculated one from the Alexandria database"}, "values": {"mean_charges_e": {"Ba": 0.96, "Ca": 1.09, "Zn": -1.32}, "charges_of_unlike_sites_e": {"Ba1": 1.02, "Ba2": 0.93, "Zn1": -1.01, "Zn2": -1.48}, "mean_basin_volumes_Å3": {"Ba": 36.0, "Ca": 23.8, "Zn": 41.6}}, "ground_state": {"method": "r²SCAN", "program": "our DFT code", "energy_above_hull_meV_per_atom": 85, "magnetic_order": "none"}, "run_times": {"this_property": ["Our DFT code, r²SCAN single point with Bader charges (14 atoms, 192 k-points): 17 s on 16 vCPUs (AMD EPYC)."]}}